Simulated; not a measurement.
{"formula": "SnGe3Te4", "space_group": "R3m", "property": "core-level shift in X-ray photoemission", "of": {"line": "Ge 3d", "reference": "germanium, in space group 227"}, "method": {"name": "r²SCAN without spin–orbit coupling, with a core electron taken out of one atom in a supercell of 32 atoms, and the valence electrons relaxed (ΔSCF). Our own script subtracts the reference crystal's result", "program": "VASP 6.6.1, with our DFT code and pydefect 0.10.1 for a charged supercell's images", "known_error": "In our tests on 31 lines of mostly covalent crystals with a gap and no oxygen or halogen, it missed the measured shifts by 0.3 eV on average, usually too high, and by about 0.9 in diamond, AlN and ZnS, while in ionic oxides most shifts were about 1 eV too high."}, "notes": ["The hole leaves the supercell charged. The screening part includes a correction of +0.06 eV for its periodic images, with the electrons' permittivity of 31.7 to 37.7 that our DFT code gives in r²SCAN.", "Counted from the valence band's top, as the known error's measurements of such crystals are too, a shift tells as much of that top as of the atom's charge. Counted from the Fermi level, as most spectra are, the line would lie higher by up to that top's real distance from the conduction band. The top is r²SCAN's, whose error differs between kinds of state, so a small shift between two crystals with unlike tops may be the functional's.", "If the valence band's top is mainly of the p states of Te, spin–orbit coupling would raise it, and the shift with it, by tenths of an eV.", "The reference is counted from its valence band's top, so the shift is higher than it would be from its Fermi level, by up to its gap. The reference's hole is corrected for its periodic images, and that is subtracted with it.", "A positive shift is a higher binding energy than the reference's. The initial-state part is from the level's depth in the ground state, and the screening part is positive where the hole is screened less well than in the reference. Satellites, vibrations and surfaces are left out.", "The level's depth is from the crystal's own cell, and the screening part from two runs of the supercell with the same settings, with the hole and without. There the hole's atom is a species of its own, and the others may have softer PAW files.", "The reference was calculated at its measured structure.", "The remaining notes are on the crystal's structure and ground state.", "The ground state's two gaps alone don't show whether spin–orbit coupling has inverted the bands."], "caution": "The crystal's structure or ground state is in some doubt; see the notes after the results.", "structure": {"cell": {"a": 8.494, "c": 11.069}, "sites": [["Sn", "3a", 0, 0, 0], ["Ge", "9b", 0.1666, 0.8334, 0.315], ["Te", "3a", 0, 0, 0.5189], ["Te", "9b", 0.1694, 0.8306, 0.8517]], "relaxed_in": "r²SCAN+rVV10", "starting_structure": "an ordered model of a disordered alloy, made by putting other elements into a structure from the Materials Project or the Crystallography Open Database and relaxing it with the learned potential PET-OMat"}, "values": {"binding_energy_from_the_valence_band_top_eV": 30.17, "binding_energy_shift_eV": 0.81, "initial_state_part_eV": 0.92, "screening_part_eV": -0.11, "counted_from": "the valence band's top", "reference_counted_from": "the valence band's top"}, "ground_state": {"method": "r²SCAN+rVV10", "program": "our DFT code", "energy_above_hull_meV_per_atom": 38, "magnetic_order": "none"}, "repeats": [{"of": "a core-hole calculation", "report": ["Binding energies of Ge 3d5/2 by our DFT code in r²SCAN, with a hole in the same supercell and on the same scale: Ge 29.91 eV. Their zero is corrected by VASP's finer mesh of k-points, so this doesn't check where that lies. Less VASP's initial-state estimate, they leave a mean screening shift of −0.37 eV. Whether the crystal is treated as a metal is taken from VASP.", "The second screening shift is our DFT code's whole shift less VASP's initial-state estimate, so it includes any difference between the codes' ground-state levels."], "run_times": {"this_calculation": ["Our DFT code, r²SCAN ΔSCF core-level binding energy from a ground state and a core-hole run, 2 runs (32 atoms): 24 s (3×3×3 k-mesh) and 29 s (2×2×2 k-mesh) on 16 vCPUs (AMD EPYC)."]}}], "notes_on_the_results": {"notes": ["The remaining notes are on the crystal's structure and ground state.", "In r²SCAN+rVV10, a gap as narrow as this crystal's is often half the real one, or less."]}, "run_times": {"this_property": ["Our DFT code, r²SCAN DFPT permittivity and Born charges with their ground state (8 atoms, 175 k-points, 432-point k-mesh for the density and further k-points of its own for the field's response): 2.5 min on 16 vCPUs (AMD EPYC).", "Our DFT code, r²SCAN DFPT permittivity and Born charges with their ground state (2 atoms, 9×9×9 k-mesh, further k-points of its own for the field's response): 6 s on 4 vCPUs (AMD EPYC).", "pydefect, image-charge correction, 2 runs: 1 to 3 s each on 4 vCPUs.", "Its runs, timed or not, include those on its reference."]}}